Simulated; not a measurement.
{"formula": "ErVO4", "space_group": "I4_1/amd", "property": "surface energy and band edges", "of": {"face": "(1 0 0)", "termination": "O, with ErVO2 at 1.31 Å beneath it as cut"}, "method": {"name": "r²SCAN on a slab, with HSE06 for the band edges that are marked so", "program": "our DFT code", "known_error": "In our tests on ten faces, ionisation energies were on average 0.4 eV off in HSE06 and 0.8 in r²SCAN, and up to 1.1 and 1.7 too low (MgO), and seven faces' affinities 0.3 and 0.4 eV off on average, and up to 0.9 and 1.2; the surface energy is untested."}, "notes": ["The band edges are the crystal's own, and leave out the face's states in the gap.", "The cut breaks 9.1 Er–O (2.27 Å) bonds per nm², for the two new faces together.", "The band edges leave out the 4f levels of Er, which may really lie in the gap and set the ionisation energy or the affinity.", "The slab is bare and stoichiometric. A learned potential (PET-OMat) chose its cut and starting positions, from which r²SCAN relaxed it, with its middle held. A reconstruction may have been missed.", "The remaining notes are on the crystal's structure and ground state.", "Er is calculated as trivalent, with its 4f electrons held in the core, so their moment and levels are left out. Its PAW file is pslibrary's, regenerated with an added f projector that was set by agreement with VASP.", "The gap in r²SCAN is usually too narrow, but the 4f levels that are left out, above all Pr's and Tb's, can really lie inside a wide gap, and make the real one narrower still."], "structure": {"origin_choice": 2, "cell": {"a": 7.06, "c": 6.233}, "sites": [["Er", "4a", 0, 0.75, 0.125], ["V", "4b", 0, 0.25, 0.375], ["O", "16h", 0, 0.0646, 0.1996]], "relaxed_in": "r²SCAN", "starting_structure": "a measured one from the Crystallography Open Database", "slab": {"atoms": 60, "thickness_A": 17.6, "surface_cell": {"a": 6.23, "b": 7.06, "gamma": 90.0}}}, "values": {"surface_energy_J_per_m2": 0.67, "ionisation_energy_eV": 8.04, "electron_affinity_eV": 4.71, "ionisation_energy_hse06_eV": 8.77, "electron_affinity_hse06_eV": 4.29, "gap_at_face_eV": 2.94, "filled_surface_states_above_valence_top_eV": 0.39, "tensile_surface_stress_averaged_over_directions_N_per_m": 1.6, "outer_atoms_move_out_from_slab_middle_A": {"O": -0.06}}, "ground_state": {"method": "r²SCAN", "program": "our DFT code", "energy_above_hull_meV_per_atom": 0, "magnetic_order_without_4f_moments": "none"}, "run_times": {"this_property": ["The learned potential PET-OMat, first guess at the structure, which DFT may not use (12 atoms): 18 s on 4 vCPUs (Intel Xeon).", "The learned potential PET-OMat, screening and relaxations of candidate slabs, 3 runs (at most 128 atoms): from 72 s (1 face) to 10 min (13 faces) on 16 vCPUs (AMD EPYC), summing to 14 min.", "Our DFT code, r²SCAN relaxation in a fixed cell, 6 runs (9 k-points, cell with vacuum): from 12 s (36 atoms, 5 steps) to 24 s (60 atoms, 5 steps) on 16 vCPUs (AMD EPYC), summing to 1.8 min.", "Our DFT code, r²SCAN single point, 7 runs: from 9 s (12 atoms, 80 k-points) to 26 s (36 atoms, 9 k-points, cell with vacuum) on 4 vCPUs (AMD EPYC), summing to 2.2 min.", "Our DFT code, r²SCAN single point, 5 runs (cell with vacuum): from 14 s (36 atoms, 16 k-points) to 24 s (60 atoms, 16 k-points) on 16 vCPUs (AMD EPYC), summing to 89 s.", "Our DFT code, r²SCAN single point with band energies, 3 runs (60 atoms, cell with vacuum): from 26 s (12 k-points, bands at 16 k-points) to 48 s (16 k-points, bands at 24 k-points) on 16 vCPUs (AMD EPYC), summing to 2.0 min.", "Our DFT code, r²SCAN single point with band energies, 2 runs (12 atoms, bands at 1 k-point): 6 s (32 k-points) and 6 s (45 k-points) on 4 vCPUs (AMD EPYC).", "Our DFT code, HSE06 single point with band energies (12 atoms, 32 k-points, bands at 1 k-point): 19 s on 16 vCPUs (AMD EPYC).", "Our DFT code, HSE06 single point, 3 runs (36 atoms, cell with vacuum): from 4.4 min (4 k-points) to 6.4 min (9 k-points) on 16 vCPUs (AMD EPYC), summing to 16 min.", "Together these used 9.5 vCPU-hours.", "These runs were for 3 cuts of its faces together."]}}